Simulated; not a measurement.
{"property": "XPS core-level shifts at a defect", "host": "α-quartz SiO₂", "formula": "SiO2", "space_group": "P3_221", "defect": "a vacancy of O next to a vacancy of Si", "symbol": "v_O–v_Si(-2)", "charge": -2, "series": ["Core-level shifts of the host's atoms around native defects in α-quartz SiO₂"], "method": "Every value is calculated by DFT, and not measured, in the plane-wave PAW program VASP 6.6.1. The cell has 144 sites, on a lattice from r²SCAN in our DFT code, with one mean-value k-point, a cutoff of 410 eV and the PAW files O and Si_GW. The start is the lowest state of this charge in an earlier search of many sites, shapes and spins, in r²SCAN and HSE06. Its relaxation is in the meta-GGA r²SCAN, as a closed shell. That state's bonds, charges and core levels are used to choose at most three atoms, within 5.5 Å of the defect. On that structure, r²SCAN, the screened hybrid HSE06 and the GGA PBEsol give each one's binding energy as the difference of two total energies (ΔSCF), without and with a whole core hole. Its electron leaves the cell, the valence electrons relax, and the atoms and the other core electrons are held. The hole has no spin, and there is no spin–orbit coupling. Such an energy holds a constant of the PAW file, so only its shift is given, from a reference in the same supercell. Our own code aligns each cell with the perfect one by its far atoms' core levels, and takes out the potential of a charged defect's images, as Kumagai and Oba's point charges (Phys. Rev. B 89, 195205) in the crystal's calculated static permittivity. Bader charges are from critic2, with the smooth valence density summed in the whole density's basins, so they can differ from all-electron ones. The warm-ups start from neutral atoms' density, which in a charged cell draws a harmless warning from VASP's mixer (BRMIX).", "definitions": "A positive shift is to a higher binding energy. It's that between two peaks of one sample, with one Fermi level, in the limit of few defects. A defect that moves the Fermi level also moves all the peaks together, which isn't counted. A charged defect's own potential is counted, with no screening by free carriers or by a nearby defect of the other sign. The initial-state part is from the Kohn–Sham core level in the ground state, and the screening part is the rest, which is negative where the electrons screen the hole better than at the reference. The final state is the one that an SCF with a closed shell reached, and there are no satellites, widths or intensities. Few atoms lie beside a dilute defect, so a shift doesn't show that its peak could be seen. A small v is a vacancy.", "lab_check": "This method missed its lab check, whose mark was a mean miss of 25%. On 36 shifts of a host's atom with one or two known bonds changed, r²SCAN's mean miss was 0.63 eV, or 56% of the measured shifts' mean size (59% in HSE06 and 52% in PBEsol). Of the 34 that were measured at 0.3 eV or more, it gave 33 the right sign and 1 almost no shift, but it gave the smaller shift of Si–H in silicon the wrong sign. All are lines of O, C, Si, Ge or As, so no metal's line was checked, and none was measured at a lone defect in a bulk crystal. They are of the same bond at a surface, at an interface or in a film, where its strain, screening and charge differ. Our shift was too large in 13 of the 14 where our defect was charged (mostly O–H), and too small in 15 of the 22 where it was neutral. On 6 shifts between two forms of a guest, mostly in heavily doped or implanted samples, r²SCAN's mean miss was 2.55 eV (89%), with every sign right. Most of that miss is from two shifts in SiO₂ between forms of opposite charge, which it made about 2.5 times too large.", "known_error": "In our tests in r²SCAN, a cell about twice as large moved 35 shifts at 16 charged defects by a mean 0.02 eV (1.5% of their mean size) and at most 0.08, and 12 shifts at 6 neutral ones by a mean 0.04 eV (6%) and at most 0.15, at a deep defect in silicon. A cutoff of 600 eV with harder PAW files for the light elements moved 20 shifts by a mean 0.01 eV (0.7%). Like atoms' core levels in the perfect cells differ by up to 0.04 eV, and mostly by under 0.01, so a shift of under 0.1 eV means little. Searching 61 defects again, with three times the random moves, found a lower state at 7 of their 183 stable charges (4%).", "notes": ["In our tests on a few gas molecules, the frozen core of this PAW file for Si made Si 2p shifts about 10% larger than all-electron ΔSCF's in PySCF with bonds to F or Cl, and about 20% with bonds to O."], "lines": [{"line": "O 1s", "atom": "O10", "which": "the O whose bonds the defect changes most, or one of several such, which is on or near a site of its own, 1.8 Å from the nearest part of the defect", "neighbours_in_r²SCAN": "1 Si at 1.54 Å", "Bader_charge_in_r²SCAN_e": -1.55, "against": "the line of O in the perfect crystal", "shift_eV": {"r²SCAN": -5.47, "HSE06": -5.53, "PBEsol": -5.34}, "agreement_between_methods": "The three methods agree on the sign. They span 0.19 eV, or 3% of their mean size.", "parts_in_r²SCAN_eV": {"initial_state": -4.85, "screening": -0.62}, "alignment_and_images_included_in_r²SCAN_eV": -1.39, "reference_sites_in_r²SCAN": [{"neighbours": "2 Si at 1.61 to 1.62 Å", "Bader_charge_e": -1.62}]}, {"line": "Si 2p", "atom": "Si11", "which": "the Si whose bonds the defect changes most, or one of several such, which is on or near a site of its own, 1.8 Å from the nearest part of the defect", "neighbours_in_r²SCAN": "5 O at 1.65 to 1.83 Å", "Bader_charge_in_r²SCAN_e": 3.24, "against": "the line of Si in the perfect crystal", "shift_eV": {"r²SCAN": -0.78, "HSE06": -0.74, "PBEsol": -0.82}, "agreement_between_methods": "The three methods agree on the sign. They span 0.08 eV, or 10% of their mean size.", "parts_in_r²SCAN_eV": {"initial_state": -0.45, "screening": -0.33}, "alignment_and_images_included_in_r²SCAN_eV": -1.36, "reference_sites_in_r²SCAN": [{"neighbours": "4 O at 1.61 to 1.62 Å", "Bader_charge_e": 3.23}]}, {"line": "Si 2p", "atom": "Si18", "which": "of the Si at and around the defect, the one with the largest initial-state shift, which is on or near a site of its own, 3.0 Å from the nearest part of the defect", "neighbours_in_r²SCAN": "4 O at 1.54 to 1.68 Å", "Bader_charge_in_r²SCAN_e": 3.18, "against": "the line of Si in the perfect crystal", "shift_eV": {"r²SCAN": -3.12, "HSE06": -3.15, "PBEsol": -3.07}, "agreement_between_methods": "The three methods agree on the sign. They span 0.08 eV, or 3% of their mean size.", "parts_in_r²SCAN_eV": {"initial_state": -3.04, "screening": -0.08}, "alignment_and_images_included_in_r²SCAN_eV": -1.37, "reference_sites_in_r²SCAN": [{"neighbours": "4 O at 1.61 to 1.62 Å", "Bader_charge_e": 3.23}]}], "structure_in_r²SCAN": {"shape": "One O lies between the sites, with 2 Si at 1.62 to 1.66 Å. One O lies between the sites, with 2 Si at 1.62 to 1.83 Å. One O lies between the sites, with 2 Si at 1.62 to 1.63 Å. One O lies 0.89 Å from a 2-fold site of O, with 2 Si at 1.62 to 1.82 Å. A 4-fold site of Si is empty, 2.95 Å from the O, 1.68 Å from the O and 5.69 Å from the O. A 2-fold site of O is empty, 1.18 Å from the O, 3.89 Å from the O and 1.70 Å from the O. A 2-fold site of O is empty, 1.50 Å from the O, 1.75 Å from the O and 4.14 Å from the O. A 2-fold site of O is empty, 3.61 Å from the O, 6.39 Å from the O and 1.07 Å from the O. Of the host's other atoms, these have drawn together: O–Si from 2.65 to 1.75 Å, O–Si from 2.62 to 1.75 Å and Si–O from 2.65 to 1.65 Å.", "largest_force_eV_per_Å": 0.03, "nearest_and_most_shifted_atoms": {"columns": "atom, x, y and z (Å from the defect's middle), Bader charge (e), and initial-state shift (eV; O 1s and Si 2p) from its own site in the perfect crystal, or for one of the defect's own atoms from its reference", "rows": ["O1 -0.162 0.567 -0.319 -1.61 -1.43", "O2 0.977 -1.945 0.615 -1.59 -2.15", "O3 3.152 -3.283 1.279 -1.59 -2.10", "O4 -1.817 2.751 0.204 -1.62 -0.96", "Si5 -1.113 1.754 -0.878 +3.23 -1.02", "Si6 0.242 -0.522 0.863 +3.22 -1.17", "Si7 -2.370 4.155 0.806 +3.23 -0.74", "Si8 4.283 -3.867 2.279 +3.22 -0.86", "O9 0.557 -3.680 -1.070 -1.59 -2.37", "O10 1.785 -1.587 -2.504 -1.55 -4.85", "Si11 1.664 -3.607 0.283 +3.24 -0.45", "O12 -2.944 5.229 -0.253 -1.62 -0.70", "O13 -0.312 2.687 -1.934 -1.62 -1.13", "O14 -1.204 -0.605 1.669 -1.62 -1.36", "O15 2.567 -4.921 -0.450 -1.61 -2.11", "O16 -2.356 1.066 -1.647 -1.62 -1.37", "O17 0.919 -4.504 1.448 -1.61 -1.97", "Si18 2.338 -0.212 -2.930 +3.18 -3.04", "O19 2.485 0.978 -1.776 -1.62 -2.02"]}, "primitive_cell_Å": ["4.9192 0.0000 0.0000", "-2.4596 4.2602 0.0000", "0.0000 0.0000 5.4160"], "supercell_matrix": [[-2, 1, 0], [-2, -3, 0], [2, 1, 2]], "nearest_image_Å": 13}, "run_times": ["r²SCAN relaxation in VASP, with core levels and a triplet's single point (142 atoms): 1,258 s on 16 vCPUs (Intel Xeon).", "r²SCAN relaxation of the perfect cell in VASP, with core levels and Bader charges (144 atoms): 271 s on 16 vCPUs (Intel Xeon).", "r²SCAN single point in VASP, and its Bader charges in critic2, 2 runs (142 to 144 atoms): 188 to 191 s each on 16 vCPUs (AMD EPYC).", "r²SCAN single points without a core hole and with each, in VASP, from a semilocal warm-up, 3 runs (142 to 144 atoms): 248 to 800 s each on 16 vCPUs (AMD EPYC, Intel Xeon).", "HSE06 single point without a core hole, in VASP, from a semilocal warm-up, 2 runs (142 to 144 atoms): 594 to 608 s each on 16 vCPUs (AMD EPYC).", "HSE06 single point with a core hole, in VASP, from a semilocal warm-up, 5 runs (142 to 144 atoms): 607 to 1,044 s each on 16 vCPUs (AMD EPYC).", "PBEsol single points without a core hole and with each, in VASP, from a semilocal warm-up, 3 runs (142 to 144 atoms): 152 to 268 s each on 16 vCPUs (AMD EPYC, Intel Xeon).", "PBEsol single point without a core hole, in VASP, from a semilocal warm-up (144 atoms): 74 s on 16 vCPUs (Intel Xeon)."]}